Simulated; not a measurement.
{"formula": "MgIn2VF6", "space_group": "Fm-3m", "property": "magnetic ground state among collinear orders", "method": {"name": "r²SCAN+U (U = 1 eV on V)", "program": "dft", "known_error": "On oxides and halides with a U in our tests, it told rightly whether a magnet has a net moment or is an antiferromagnet in 158 of 184, missed measured ordered moments by 0.3 μB on average, and gave an order to 10 of 11 that really have none. Its competing phases and elements may have used one too. Put on one zero, their energies agreed within 0.13 meV per atom in nine of ten, but about one magnetic run in fifty ended in another state."}, "notes": ["The moments are spins alone, and a site's is that within a sphere whose radius is about 0.4 of its atom's shortest bond.", "In our tests on five chlorides and bromides, the gap in r²SCAN with a U was up to 1.5 eV too narrow. We have tested no fluoride, whose gap may be several eV too narrow."], "caution": "Some of these results are doubtful; see the notes after them.", "structure": {"cell": {"a": 8.254}, "sites": [["Mg", "4a", 0, 0, 0], ["In", "8c", 0.25, 0.25, 0.25], ["V", "4b", 0.5, 0.5, 0.5], ["F", "24e", 0.244, 0, 0]], "relaxed_in": "r²SCAN+U (U = 1 eV on V)", "starting_structure": "a calculated one from the Alexandria database"}, "values": {"magnetic_order": "ferromagnetic", "kind_of_order_is_decided_in_this_method": false, "net_moment_μB_per_formula_unit": 3.0, "magnetisation_T": 0.25, "site_moments_μB": {"V": 2.3}, "list_of_orders": [{"order": "parallel spins", "energy_meV_per_magnetic_atom": 0}, {"order": "spins opposed in half of the V–V pairs at 5.84 Å", "energy_meV_per_magnetic_atom": 0.2}, {"order": "spins opposed in 2/3 of the V–V pairs at 5.84 Å", "energy_meV_per_magnetic_atom": 0.3}, {"order": "no moments", "energy_meV_per_magnetic_atom": 3722}]}, "ground_state": {"method": "r²SCAN+U", "program": "dft", "energy_above_hull_meV_per_atom": 76}, "notes_on_the_results": {"notes": ["By their coarse meshes of k-points, the list's energies can be several meV off.", "The lowest orders that were compared lie within 1 meV per magnetic atom of each other, so in this method the crystal would order only below about 10 K, if at all, unless other pairs of spins couple more strongly.", "The magnetic order is undecided, since the lowest states are too close to rank with confidence. One of them has opposed spins and no net moment, and the values are for another.", "This is the lowest state found from four collinear starts. The list's distances and energies, per V, are from rougher runs with fewer k-points, on the structure relaxed from parallel spins. With the full k-points, and relaxed only where that promised a gain, the best other state lies 0.2 meV per V higher. The gap depends on the order: in r²SCAN+U and on the same k-points, another state, with opposed spins and no net moment, has a gap that is 0.07 eV wider. In the list, the state at +3722 is a metal."]}}